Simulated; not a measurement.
{"formula": "CaCoIrB2", "space_group": "I-4m2", "property": "relaxed structure and formation energy", "method": {"name": "r²SCAN", "program": "dft", "known_error": "On alloys and other crystals with few anions or none in our tests, it missed measured formation enthalpies by 0.05 eV per atom and volumes by 1.5% on average. Its competing phases and elements may have used any of our builds. Put on one zero, their energies agreed within 0.13 meV per atom in nine of ten, but about one magnetic run in fifty ended in another state."}, "notes": ["A learned potential took the relaxation's first steps, and DFT finished it. No distortion of lower symmetry was looked for, except any that an order of spins or orbitals brings, so the crystal may be unstable against one.", "The values with spin–orbit coupling rest on a further run, with no atom moved. All the others leave it out.", "The hull is built from a list of measured and predicted phases of these elements, in the same method. Most of those were relaxed by a learned potential and then loosely by DFT, which in a few left the potential's cell as it was.", "In our tests the cohesive energies of 22 transition metals missed by 0.4 eV per atom on average, and a compound carries its elements' errors in proportion.", "The states at the Fermi level are averaged over about 0.1 eV.", "Our list of phases has no other structure of this formula, so none was compared.", "r²SCAN puts the magnetic metals Cr, Fe and Co too low in energy beside many of their compounds, so one that has been made can seem unstable, most of all where that element is among its competing phases. In our tests, the formation energies of CoSb, Co₂P, Zr₂Co, HfCo₂, FeGe, FeSi and Cr₃Si lay about 0.1 to 0.2 eV per atom above measured ones, but those of Pt's alloys with Cr or Fe (CrPt₃, FePt, FePt₃ and Fe₃Pt) lay about as far below."], "structure": {"cell": {"a": 3.73, "c": 9.879}, "sites": [["Ca", "2a", 0, 0, 0], ["Co", "2c", 0, 0.5, 0.25], ["Ir", "2d", 0, 0.5, 0.75], ["B", "4e", 0, 0, 0.3347]], "relaxed_in": "r²SCAN", "before_relaxation": {"source": "a calculated one from the Alexandria database", "space_group": "I-4m2", "cell": {"a": 3.751, "c": 9.905}, "sites": [["Ca", "2a", 0, 0, 0], ["Co", "2c", 0, 0.5, 0.25], ["Ir", "2d", 0, 0.5, 0.75], ["B", "4e", 0, 0, 0.3367]]}}, "values": {"formation_energy_eV_per_atom": -0.502, "energy_above_hull_meV_per_atom": 60, "cohesive_energy_eV_per_atom": 5.77, "band_gap_eV": 0.0, "states_at_fermi_level_per_eV_per_atom": 0.15, "unenhanced_sommerfeld_coefficient_mJ_per_K2_per_mol_of_atoms": 0.34, "density_g_per_cm3": 7.56, "volume_Å3_per_atom": 13.75, "magnetic_order": "none", "formation_energy_with_spin_orbit_eV_per_atom": -0.498, "band_gap_with_spin_orbit_eV": 0.0, "states_at_fermi_level_with_spin_orbit_per_eV_per_atom": 0.15, "dimensions_of_bonding": 3, "is_polar": false, "nearest_neighbours_Å": {"Co–B": 2.04, "Ir–B": 2.04, "Ca–Co": 3.09}, "neighbours": {"Ca": "4 Co at 3.09 Å, 4 Ir at 3.09 Å, 10 B (8 at 3.10 and 2 at 3.31 Å) and 4 Ca at 3.73 Å", "Co": "4 B at 2.04 Å, 4 Ir at 2.64 Å and 4 Ca at 3.09 Å", "Ir": "4 B at 2.04 Å, 4 Co at 2.64 Å and 4 Ca at 3.09 Å", "B": "2 Co at 2.04 Å, 2 Ir at 2.04 Å and 4 Ca at 3.10 Å"}, "shortest_distances_of_other_pairs_Å": {"Co–Co": 3.73, "Ir–Ir": 3.73}, "lowest_mixture_of_other_formulas": [{"formula": "CaCo2B2", "space_group": "I4/mmm", "share_of_atoms": 0.5, "formation_energy_eV_per_atom": -0.346, "structure_is_from": "OQMD"}, {"formula": "CaIr2B2", "space_group": "Fddd", "share_of_atoms": 0.5, "formation_energy_eV_per_atom": -0.779, "structure_is_from": "the Materials Project"}], "energy_above_that_mixture_meV_per_atom": 60}, "notes_on_the_results": {"notes": ["The formation energy is relative to fcc Ca, ferromagnetic fcc Co (lower in r²SCAN than its usual form), fcc Ir and α-rhombohedral B.", "No lower state came from starting with parallel or opposed spins.", "It has no gap, as the valence and conduction bands overlap, by at least 0.59 eV.", "With spin–orbit coupling it has no gap, as the valence and conduction bands overlap by at least 0.68 eV. Without it there is none, as they overlap by at least 0.59 eV. The two overlaps come from different k-points, so a change in them needn't all be the coupling's."]}, "run_times": {"relaxation_and_ground_state": ["The learned potential PET-OMat, first guess at the structure, which DFT may not use (5 atoms): 7 s on 4 vCPUs (Intel Xeon).", "r²SCAN single point, 9 runs: from 5 s (5 atoms, 147 k-points, spin-polarised) to 23 s (10 atoms, 256 k-points, spin-polarised, light settings) on 4 vCPUs (AMD EPYC), summing to 95 s.", "r²SCAN single point (10 atoms, 288 k-points, spin-polarised, light settings): 18 s on 16 vCPUs (AMD EPYC).", "r²SCAN relaxation (5 atoms, 576 k-points, 5 steps): 11 s on 4 vCPUs (AMD EPYC).", "r²SCAN single point with band energies, 3 runs (5 atoms, 800 k-points): from 7 s (bands at 10 k-points) to 18 s (bands at 284 k-points) on 4 vCPUs (AMD EPYC), summing to 35 s.", "r²SCAN single point with band energies (5 atoms, 800 k-points, bands at 862 k-points): 10 s on 16 vCPUs (AMD EPYC).", "r²SCAN single point with density of states (5 atoms, 256 k-points, 2,048-point k-mesh for the density of states): 12 s on 4 vCPUs (AMD EPYC).", "r²SCAN+SOC single point with density of states (5 atoms, 256 k-points, 2,048-point k-mesh for the density of states): 8 s on 16 vCPUs (AMD EPYC).", "r²SCAN+SOC single point with band energies (5 atoms, 256 k-points, bands at 10 k-points): 12 s on 4 vCPUs (AMD EPYC).", "Together these used 21 vCPU-minutes."]}}